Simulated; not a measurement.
{"molecule": "Sc(NH2)(OiPr)2", "what": "The cross section and rate for the ionisation of amidodiisopropoxoscandium by electrons, with its polarisability, in the gas", "formula": "C6H16NO2Sc", "ligands": {"NH2": "amido", "OiPr": "isopropoxo"}, "about": "Each species is calculated as one molecule in vacuum, in its lowest form found. Molecules are chosen to fill series, and some have never been made.", "series": ["The ions of M(NH2)(OiPr)2, in the gas", "The ions of Sc(OiPr)2X, in the gas", "The ions of Sc(NH2)X2, in the gas"], "method": {"structure": "The lowest form found of the neutral, a singlet, from starts that the learned potential OrbMol-v2 proposed. It was relaxed in ωB97X-D3(BJ), in PySCF.", "cross_section": "The binary-encounter-Bethe (BEB) model of Kim and Rudd (Phys. Rev. A 50, 3954), a formula with no fitted constant, on the binding and kinetic energies of Hartree–Fock orbitals from PySCF 2.15.1. Those are in def2-TZVP. The level with the largest share (100%) of the orbital that ωB97X-D3(BJ)'s ion lacks is moved to ωB97M-V's vertical ionisation energy, as is any that lies above that, and the others keep Hartree–Fock's energies, which are often too deep. The rates depend strongly on those levels, so they're rougher than the peak. It's the total over all the ions that a collision gives, but leaves out excitation followed by autoionisation. Orbitals of like energies are listed together. Atoms beyond Ne have that basis uncontracted, and SBKJC core potentials, after Huo and Kim (Chem. Phys. Lett. 319, 576). Ionisation from those cores is left out.", "on_G₀W₀'s_levels": "The same sum, on ωB97X-D3(BJ)'s orbitals in that basis, with their binding energies from PySCF's G₀W₀ (density-fitted, by analytic continuation), and with no level moved. Each estimates a band of the photoelectron spectrum, without spin–orbit coupling, though beyond about 20 eV a real band often breaks up into satellites. Levels that DFT puts deeper than 40 eV only keep DFT's energies, and are marked so. A level's make-up is Löwdin's, in the free atoms' orbitals.", "dipole_and_polarisability": "ωB97M-V without its VV10 term, in PySCF, with all electrons in x2c-TZVPPall and diffuse functions. The polarisability is the electronic part alone, from the dipole in small static fields."}, "checks_against_measurements": ["On 1 measured peak cross section of a transition metal's compound, BEB on Hartree–Fock's levels is off by 0.30 Å² (2.0%), but that is too few to judge. BEB on G₀W₀'s levels is off by 9.7%.", "The rates, and the cross sections away from the peak, aren't checked.", "On 23 measured first photoelectron bands of transition metals' compounds (mostly closed shells), G₀W₀ is off by a mean of 0.25 eV (2.6%) and at most 0.7 eV, which passes the limit of 5% that was set beforehand. Their deeper levels aren't checked.", "On 16 measured polarisabilities (of hydrides, halides, three metallocenes and OsO4), ωB97M-V is off by a mean of 0.31 Å³ (3.6%), which passes the limit of 6% that was set beforehand, as do its trends. It had no case like this one, so this counts as unchecked."], "vertical_ionisation_energy_eV": {"ωB97M-V": 8.86, "PBE0-D3(BJ)": 8.58, "r²SCAN-D4": 8.25, "B2GP-PLYP-D3(BJ)": 8.76}, "Hartree–Fock_orbitals_[binding_eV,kinetic_eV,electrons]": [[9.9, 37.4, 2, "moved to the ionisation energy"], [11.3, 50.3, 8], [13.4, 42.0, 2], [13.6, 35.3, 6], [13.9, 36.0, 2], [14.4, 39.2, 4], [14.5, 27.3, 4], [15.9, 34.5, 4], [16.4, 35.3, 6], [17.4, 33.1, 4], [21.2, 40.7, 4], [25.2, 35.0, 4], [27.7, 41.7, 4], [28.9, 49.9, 2], [35.0, 69.1, 4], [43.9, 56.4, 6], [71.3, 32.5, 2], [305.6, 436.0, 12], [421.6, 601.9, 2], [558.0, 794.4, 4]], "BEB_cross_section_Å²": {"10 eV": 0.184, "12 eV": 0.704, "15 eV": 2.55, "20 eV": 7.69, "30 eV": 15.6, "50 eV": 22.5, "70 eV": 24.4, "100 eV": 24.2, "200 eV": 19.7, "500 eV": 11.8, "1000 eV": 7.2}, "its_peak": {"eV": 80, "Å²": 24.6}, "BEB_rate_coefficient_for_Maxwellian_electrons_m³_per_s": {"kT = 2 eV": {"value": 4.6e-16, "with_the_methods'_highest_and_lowest_ionisation_energies": [4.6e-16, 5.8e-16]}, "kT = 3 eV": {"value": 3.9e-15, "with_the_methods'_highest_and_lowest_ionisation_energies": [3.9e-15, 4.4e-15]}, "kT = 5 eV": {"value": 2.8e-14, "with_the_methods'_highest_and_lowest_ionisation_energies": [2.8e-14, 2.9e-14]}, "kT = 10 eV": {"value": 1.5e-13, "with_the_methods'_highest_and_lowest_ionisation_energies": [1.5e-13, 1.6e-13]}}, "on_G₀W₀'s_levels": {"G₀W₀_levels_[binding_eV,kinetic_eV,electrons,make-up]": [[9.0, 39.4, 2, "87% N 2p"], [10.0, 54.3, 8, "61% O 2p"], [12.0, 45.3, 2, "65% N 2p"], [12.7, 34.9, 6, "52% C 2p, 33% H 1s"], [12.9, 35.2, 2, "41% C 2p, 34% H 1s"], [13.3, 41.3, 4, "44% C 2p, 26% O 2p"], [13.8, 27.7, 4, "59% C 2p, 38% H 1s"], [14.6, 33.4, 4, "60% C 2p"], [15.2, 35.4, 2, "43% N 2p, 29% H 1s"], [15.3, 35.8, 4, "46% C 2p, 20% H 1s"], [16.0, 33.3, 4, "53% C 2p"], [19.0, 41.8, 4, "27% H 1s, 26% C 2s"], [22.4, 35.9, 4, "48% C 2s, 33% H 1s"], [24.1, 43.8, 4, "49% C 2s, 22% H 1s"], [24.9, 50.6, 2, "60% N 2s, 30% H 1s"], [29.5, 68.3, 4, "57% O 2s"], [38.3, 55.9, 6, "96% Sc 3p"], [61.0, 32.1, 2, "97% Sc 3s", "DFT's"], [279.7, 435.5, 12, "99% C 1s", "DFT's"], [390.5, 601.4, 2, "100% N 1s", "DFT's"], [521.9, 793.8, 4, "100% O 1s", "DFT's"]], "BEB_cross_section_Å²": {"10 eV": 0.16, "12 eV": 1.22, "15 eV": 3.97, "20 eV": 10.2, "30 eV": 19.0, "50 eV": 26.4, "70 eV": 28.2, "100 eV": 27.7, "200 eV": 22.2, "500 eV": 13.2, "1000 eV": 8.03}, "its_peak": {"eV": 76, "Å²": 28.3}, "BEB_rate_coefficient_for_Maxwellian_electrons_m³_per_s": {"kT = 2 eV": 7e-16, "kT = 3 eV": 5.6e-15, "kT = 5 eV": 3.7e-14, "kT = 10 eV": 1.9e-13}, "agreement": "Its first level, at 9.00 eV, is 2% above ωB97M-V's vertical ionisation energy. Its peak is 15% above that on Hartree–Fock's levels, and its rate at kT = 3 eV is 44% above theirs."}, "in_ωB97M-V": {"dipole_moment_D": 0.83, "mean_polarisability_Å³": 19.4}, "atoms_in_ωB97X-D3(BJ)_Å": "Sc 0.000 0.000 0.000; N -0.175 -1.272 -1.538; H -0.336 -2.270 -1.477; H -0.117 -1.037 -2.522; C 1.855 3.405 0.565; C 0.533 3.190 -0.169; C -0.644 3.806 0.586; O 0.311 1.816 -0.360; H 2.075 4.478 0.688; H 2.684 2.944 0.005; H 1.811 2.943 1.566; H 0.602 3.671 -1.164; H -0.514 4.893 0.712; H -1.584 3.631 0.040; H -0.733 3.349 1.586; C -0.564 0.633 3.729; C -0.177 -0.728 3.152; C 1.177 -1.204 3.672; O -0.154 -0.666 1.749; H -1.538 0.958 3.331; H -0.634 0.598 4.829; H 0.192 1.388 3.454; H -0.946 -1.467 3.452; H 1.169 -1.307 4.770; H 1.436 -2.179 3.233; H 1.963 -0.480 3.398", "run_times": ["ωB97X-D3(BJ) relaxations of a neutral species, with its vibrations, and its single points in four functionals and with spin–orbit coupling, and its ions at that structure, its Hartree–Fock orbitals and its dipole in small fields, in PySCF (26 atoms): 1,254 s on 16 vCPUs (Intel Xeon).", "ωB97X-D3(BJ) single points of a neutral and its cation, with the neutral's Hartree–Fock orbitals and G0W0 levels, in PySCF (26 atoms): 281 s on 16 vCPUs (AMD EPYC)."]}